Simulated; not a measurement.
{"formula": "La6CoAu2N", "space_group": "P2_1/c", "property": "relaxed structure and formation energy", "method": {"name": "r²SCAN", "program": "our DFT code", "known_error": "On alloys and other crystals with few anions or none in our tests, it missed measured formation enthalpies by 0.05 eV per atom and volumes by 1.5% on average. Its competing phases and elements may have used any of our builds. Put on one zero, their energies agreed within 0.13 meV per atom in nine of ten, but about one magnetic run in fifty ended in another state."}, "notes": ["A learned potential took the relaxation's first steps, and DFT finished it. No distortion of lower symmetry was looked for, except any that an order of spins or orbitals brings, so the crystal may be unstable against one.", "The values with spin–orbit coupling rest on a further run, with no atom moved. All the others leave it out. In our tests on six compounds, our DFT code and VASP differed by 0.01 eV per atom on average in the coupling's effect on the formation energy.", "The hull is built from a list of measured and predicted phases of these elements, in the same method. Most of those were relaxed by a learned potential and then loosely by DFT, which in a few left the potential's cell as it was.", "In our tests the cohesive energies of 22 transition metals missed by 0.4 eV per atom on average, and a compound carries its elements' errors in proportion.", "The states at the Fermi level are averaged over about 0.1 eV.", "A label such as La1 counts that element's sites, in the structure's order.", "Our list of phases has no other structure of this formula, so none was compared."], "structure": {"cell": {"a": 6.97, "b": 7.487, "c": 12.546, "beta": 123.38}, "sites": [["La", "4e", 0.1477, 0.0252, 0.263], ["La", "4e", 0.2556, 0.6903, 0.0587], ["La", "4e", 0.3683, 0.2037, 0.052], ["Co", "2a", 0, 0, 0], ["Au", "4e", 0.3009, 0.0858, 0.7572], ["N", "2d", 0.5, 0, 0.5]], "relaxed_in": "r²SCAN", "before_relaxation": {"source": "a calculated one from the Alexandria database", "space_group": "P2_1/c", "cell": {"a": 6.938, "b": 7.58, "c": 12.528, "beta": 123.36}, "sites": [["La", "4e", 0.1473, 0.0256, 0.2616], ["La", "4e", 0.2495, 0.6854, 0.0563], ["La", "4e", 0.3754, 0.2046, 0.0517], ["Co", "2a", 0, 0, 0], ["Au", "4e", 0.305, 0.0902, 0.7573], ["N", "2d", 0.5, 0, 0.5]]}}, "values": {"formation_energy_eV_per_atom": -0.64, "energy_above_hull_meV_per_atom": 78, "cohesive_energy_eV_per_atom": 4.63, "band_gap_eV": 0.0, "states_at_fermi_level_per_eV_per_atom": 0.92, "unenhanced_sommerfeld_coefficient_mJ_per_K2_per_mol_of_atoms": 2.17, "density_g_per_cm3": 7.9, "volume_Å3_per_atom": 27.34, "magnetic_order": "none", "formation_energy_with_spin_orbit_eV_per_atom": -0.655, "band_gap_with_spin_orbit_eV": 0.0, "states_at_fermi_level_with_spin_orbit_per_eV_per_atom": 0.91, "dimensions_of_bonding": 3, "is_polar": false, "nearest_neighbours_Å": {"La–N": 2.62, "La–Co": 2.74, "La–Au": 3.11}, "neighbours": {"La1": "1 N at 2.62 Å, 1 Co at 2.87 Å, 2 Au at 3.11 and 3.12 Å and 8 La at 3.67 to 4.03 Å", "La2": "1 N at 2.62 Å, 1 Co at 2.77 Å (N–La–Co 144°), 3 Au (1 at 3.12, 1 at 3.14 and 1 at 3.80 Å) and 10 La at 3.67 to 4.15 Å", "La3": "1 N at 2.62 Å, 1 Co at 2.74 Å (N–La–Co 145°), 3 Au (1 at 3.11, 1 at 3.27 and 1 at 3.57 Å) and 10 La at 3.67 to 4.12 Å", "Co": "6 La (2 at 2.74, 2 at 2.77 and 2 at 2.87 Å) [octahedron]", "Au": "8 La at 3.11 to 3.80 Å", "N": "6 La at 2.62 Å [NLa₆ octahedron]"}, "lowest_mixture_of_other_formulas": [{"formula": "La3AuN", "space_group": "Pnma", "share_of_atoms": 0.5, "formation_energy_eV_per_atom": -1.03, "structure_is_from": "OQMD"}, {"formula": "La2Au", "space_group": "Pnma", "share_of_atoms": 0.3, "formation_energy_eV_per_atom": -0.632, "structure_is_from": "the Materials Project"}, {"formula": "LaCo", "space_group": "P6_3/mmc", "share_of_atoms": 0.2, "formation_energy_eV_per_atom": -0.07, "structure_is_from": "our own calculations"}], "energy_above_that_mixture_meV_per_atom": 78}, "notes_on_the_results": {"notes": ["The formation energy is relative to double hcp La, ferromagnetic fcc Co (lower in r²SCAN than its usual form), fcc Au and N₂ molecules.", "No lower state came from starting with parallel or opposed spins."]}, "run_times": {"relaxation_and_ground_state": ["The learned potential PET-OMat, first guess at the structure, which DFT may not use (20 atoms): 8 s on 4 vCPUs (Intel Xeon).", "Our DFT code, r²SCAN single point, 22 runs: from 12 s (20 atoms, 64 k-points, light settings) to 4.4 min (40 atoms, 36 k-points, spin-polarised, light settings) on 16 vCPUs, summing to 31 min.", "Our DFT code, r²SCAN relaxation (20 atoms, 72 k-points, 8 steps): 46 s on 16 vCPUs (AMD EPYC).", "Our DFT code, r²SCAN single point with band energies (20 atoms, 90 k-points, bands at 149 k-points): 78 s on 16 vCPUs (Intel Xeon).", "Our DFT code, r²SCAN single point with density of states (20 atoms, 36 k-points, 288-point k-mesh for the density of states): 55 s on 16 vCPUs (Intel Xeon).", "Our DFT code, r²SCAN+SOC single point with density of states (20 atoms, 36 k-points, 288-point k-mesh for the density of states): 3.2 min on 16 vCPUs (Intel Xeon).", "Together these used 9.9 vCPU-hours."]}}